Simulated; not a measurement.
{"formula": "Cs4Re6(CN)4S9", "space_group": "P-1", "property": "relaxed structure and formation energy", "method": {"name": "r²SCAN+rVV10", "program": "our DFT code"}, "notes": ["The values with spin–orbit coupling rest on a further run, with no atom moved. All the others leave it out. In our tests on six compounds, our DFT code and VASP differed by 0.01 eV per atom on average in the coupling's effect on the formation energy.", "The hull is built from a list of measured and predicted phases of these elements, in the same method. Most of those were relaxed by a learned potential and then loosely by DFT, which in a few left the potential's cell as it was.", "In our tests the cohesive energies of 22 transition metals missed by 0.4 eV per atom on average, and a compound carries its elements' errors in proportion.", "A label such as Cs1 counts that element's sites, in the structure's order.", "Our list of phases has no other structure of this formula, so none was compared.", "The gap in r²SCAN+rVV10 is typically 20 to 30% too narrow, by our tests."], "values": {"formation_energy_eV_per_atom": -0.663, "energy_above_hull_meV_per_atom": 0, "cohesive_energy_eV_per_atom": 5.43, "band_gap_eV": 1.65, "gap_is_direct": false, "least_direct_gap_eV": 1.72, "density_g_per_cm3": 5.12, "volume_Å3_per_atom": 24.51, "magnetic_order": "none", "formation_energy_with_spin_orbit_eV_per_atom": -0.645, "band_gap_with_spin_orbit_eV": 1.59, "least_direct_gap_with_spin_orbit_eV": 1.65, "dimensions_of_bonding": 3, "is_polar": false, "nearest_neighbours_Å": {"C–N": 1.17, "Re–C": 2.08, "Re–S": 2.39, "Cs–N": 3.01}, "neighbours": {"Cs1": "4 N at 3.10 to 3.77 Å, 3 C (1 at 3.50, 1 at 3.55 and 1 at 3.67 Å) and 6 S at 3.57 to 3.92 Å [2 more C at 4.22 to 4.30 Å]", "Cs2": "2 N at 3.08 and 3.44 Å and 7 S at 3.49 to 4.22 Å", "Cs3": "4 N at 3.01 to 3.50 Å, 3 C (1 at 3.46, 1 at 3.51 and 1 at 3.55 Å) and 3 S (1 at 3.51, 1 at 3.52 and 1 at 3.69 Å) [1 more C at 4.09 Å]", "Cs4": "3 N (1 at 3.09, 1 at 3.35 and 1 at 3.94 Å), 6 S (4 at 3.44 to 3.55 and 2 at 4.04 to 4.24 Å) and 2 C at 3.46 and 3.82 Å [1 more C at 4.23 Å]", "Re1, Re2, Re3 and Re4": "1 C at 2.08 to 2.09 Å, 4 S at 2.40 to 2.42 Å and 4 Re at 2.59 to 2.62 Å", "Re5 and Re6": "5 S at 2.39 to 2.44 Å and 4 Re at 2.60 to 2.62 Å", "C1, C2 and C4": "1 N at 1.17 Å, 1 Re at 2.08 to 2.09 Å (N–C–Re 176 to 177°) and 2 Cs at 3.46 to 3.67 Å", "C3": "1 N at 1.17 Å and 1 Re at 2.09 Å (N–C–Re 174°)", "N1, N2 and N3": "1 C at 1.17 Å and 3 Cs at 3.01 to 3.55 Å", "N4": "1 C at 1.17 Å and 4 Cs (1 at 3.10 and 3 at 3.50 to 3.94 Å)", "S1, S2, S5 and S7": "3 Re at 2.40 to 2.44 Å and 2 Cs at 3.51 to 3.80 Å", "S3, S4 and S8": "3 Re at 2.40 to 2.43 Å and 3 Cs at 3.44 to 4.24 Å", "S6": "3 Re (2 at 2.41 and 1 at 2.42 Å) and 2 Cs at 3.48 and 4.21 Å", "S9": "2 Re at 2.39 Å (137° apart) and 2 Cs at 3.49 Å"}, "lowest_mixture_of_other_formulas": [{"formula": "Cs2Re3S6", "space_group": "C2/c", "share_of_atoms": 0.433, "formation_energy_eV_per_atom": -0.947, "structure_is_by_analogy": true}, {"formula": "Cs5Re3S7", "space_group": "Cm", "share_of_atoms": 0.208, "formation_energy_eV_per_atom": -1.086, "structure_is_by_analogy": true}, {"formula": "C", "share_of_atoms": 0.148}, {"formula": "N2", "space_group": "P4_2/mnm", "share_of_atoms": 0.127, "formation_energy_eV_per_atom": -0.047, "structure_is_from": "the Materials Project"}, {"formula": "Re3N", "space_group": "P-6m2", "share_of_atoms": 0.083, "formation_energy_eV_per_atom": -0.141, "structure_is_from": "the Materials Project"}], "energy_above_that_mixture_meV_per_atom": -9}, "structure": {"cell": {"a": 9.886, "b": 9.976, "c": 15.073, "alpha": 102.6, "beta": 107.82, "gamma": 101.45}, "sites": [["Cs", "2i", 0.0956, 0.2924, 0.098], ["Cs", "2i", 0.0998, 0.8199, 0.5906], ["Cs", "2i", 0.2622, 0.3963, 0.8046], ["Cs", "2i", 0.2755, 0.8343, 0.2591], ["Re", "2i", 0.3291, 0.5139, 0.4153], ["Re", "2i", 0.3304, 0.0493, 0.9471], ["Re", "2i", 0.3899, 0.3627, 0.5341], ["Re", "2i", 0.3877, 0.8297, 0], ["Re", "2i", 0.4911, 0.642, 0.5987], ["Re", "2i", 0.4911, 0.915, 0.8751], ["C", "2i", 0.1377, 0.5333, 0.3185], ["C", "2i", 0.1391, 0.1062, 0.8841], ["C", "2i", 0.2581, 0.2125, 0.5733], ["C", "2i", 0.2622, 0.64, 0.0071], ["N", "2i", 0.0364, 0.1429, 0.848], ["N", "2i", 0.0357, 0.5476, 0.2613], ["N", "2i", 0.1766, 0.1368, 0.5953], ["N", "2i", 0.1935, 0.5367, 0.0148], ["S", "2i", 0.2292, 0.5134, 0.5429], ["S", "2i", 0.2292, 0.8076, 0.8371], ["S", "2i", 0.246, 0.2549, 0.3614], ["S", "2i", 0.2441, 0.968, 0.0639], ["S", "2i", 0.4386, 0.128, 0.8381], ["S", "2i", 0.4359, 0.7709, 0.4802], ["S", "2i", 0.4539, 0.2823, 0.0664], ["S", "2i", 0.4509, 0.5094, 0.2982], ["S", "2i", 0.4712, 0.8436, 0.7082]], "relaxed_in": "r²SCAN+rVV10", "before_relaxation": {"source": "a calculated one from the Materials Project", "space_group": "P-1", "cell": {"a": 10.045, "b": 10.08, "c": 15.288, "alpha": 102.18, "beta": 107.68, "gamma": 101.85}, "sites": [["Cs", "2i", 0.0987, 0.2907, 0.1007], ["Cs", "2i", 0.1018, 0.8166, 0.593], ["Cs", "2i", 0.2652, 0.3963, 0.8043], ["Cs", "2i", 0.276, 0.8502, 0.2683], ["Re", "2i", 0.3294, 0.5153, 0.416], ["Re", "2i", 0.3298, 0.0472, 0.9466], ["Re", "2i", 0.3894, 0.3605, 0.5335], ["Re", "2i", 0.3891, 0.8281, 0.0013], ["Re", "2i", 0.4915, 0.6406, 0.5992], ["Re", "2i", 0.4918, 0.9145, 0.8759], ["C", "2i", 0.1385, 0.537, 0.3228], ["C", "2i", 0.1397, 0.1015, 0.8824], ["C", "2i", 0.2583, 0.2087, 0.5716], ["C", "2i", 0.2655, 0.6369, 0.0083], ["N", "2i", 0.0341, 0.1301, 0.8419], ["N", "2i", 0.0344, 0.5553, 0.271], ["N", "2i", 0.1785, 0.1315, 0.5943], ["N", "2i", 0.1945, 0.535, 0.0164], ["S", "2i", 0.2327, 0.5117, 0.5434], ["S", "2i", 0.2331, 0.8063, 0.84], ["S", "2i", 0.2474, 0.258, 0.3624], ["S", "2i", 0.2467, 0.9647, 0.0634], ["S", "2i", 0.4384, 0.1241, 0.8378], ["S", "2i", 0.4379, 0.7702, 0.4822], ["S", "2i", 0.4516, 0.2793, 0.0637], ["S", "2i", 0.4519, 0.5131, 0.3009], ["S", "2i", 0.4705, 0.8403, 0.709]]}}, "notes_on_the_results": {"notes": ["DFT reaches this structure both by itself and after a learned potential has taken the relaxation's first steps. No distortion of lower symmetry was looked for, except any that an order of spins or orbitals brings, so the crystal may be unstable against one.", "Through their 4 S, Re1 to Re4 each share edges with 4 Re. Through their 5 S, Re5 and Re6 each share edges with 4 Re, and a corner with 1 Re (Re–S–Re 137°). That count leaves out Cs, C and N.", "The formation energy is relative to bcc Cs, hcp Re, graphite, N₂ molecules and orthorhombic S₈.", "The relaxed crystal is itself among the listed phases, one from the Materials Project, and the Materials Project or the COD lists a sample in its space group.", "No moments survive from a start with parallel spins.", "The band gap is indirect, from Γ to the zone-boundary point k = (−0.5, 0.5, 0.5). The least direct gap lies at the zone-boundary point k = (−0.5, 0.5, 0.5). Here k is in the reciprocal axes of the conventional cell."], "on_the_method": {"known_error": "On compounds with a large volume per atom in our tests, it missed measured formation enthalpies by 0.06 eV per atom and volumes by 1.7% on average. Its competing phases and elements may have used any of our builds. Put on one zero, their energies agreed within 0.13 meV per atom in nine of ten, but about one magnetic run in fifty ended in another state."}}, "run_times": {"relaxation_and_ground_state": ["The learned potential PET-MAD, first guess at the structure, which DFT may not use (54 atoms): 14 s on 4 vCPUs (Intel Xeon).", "Our DFT code, r²SCAN+rVV10 single point, 4 runs (54 atoms): from 16 s (8 k-points) to 51 s (45 k-points) on 16 vCPUs (AMD EPYC), summing to 2.4 min.", "Our DFT code, r²SCAN+rVV10 relaxation, 2 runs (54 atoms, 6 steps): 26 s (8 k-points) and 33 s (12 k-points) on 16 vCPUs (AMD EPYC).", "Our DFT code, r²SCAN+rVV10 single point with band energies, 3 runs (54 atoms, 12 k-points): from 29 s (bands at 15 k-points) to 88 s (bands at 77 k-points) on 16 vCPUs (AMD EPYC), summing to 2.9 min.", "Our DFT code, r²SCAN+rVV10+SOC single point with band energies (54 atoms, 8 k-points, bands at 13 k-points): 64 s on 16 vCPUs (AMD EPYC).", "Together these used 2.0 vCPU-hours."]}}